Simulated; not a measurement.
{"formula": "ZnAl2O4", "space_group": "Fd-3m", "property": "relaxed structure and ground state", "method": {"name": "r²SCANh", "program": "dft", "in_general": "The crystal is relaxed with density functional theory in a plane-wave PAW code, using r²SCANh, a hybrid of r²SCAN with a tenth of exact exchange, with spin. DFT starts from a learned potential's guess (PET-MAD or PET-OMat) where that lies near the starting structure, and from the starting structure too where the guess goes far. A few collinear magnetic orders are tried wherever a moment survives, and the relaxation keeps the starting symmetry unless such an order lowers it. All this is at 0 K, for perfectly ordered crystals, without zero-point energy, spin–orbit coupling, a Hubbard U or long-range dispersion forces. Here r²SCAN relaxes each crystal first and searches its magnetic orders. r²SCANh then relaxes it again on a coarser k-mesh, and its energy is corrected to the usual mesh by the change that r²SCAN shows between the two. That leaves an error of about 2 meV per atom in an insulator, and up to 20 in a metal. Where both functionals give a crystal no moments and a gap of over 0.15 eV, and r²SCAN shows that the coarser mesh displaces its structure, that is corrected in the same way."}, "values": {"volume_Å3_per_atom": 9.34, "density_g_per_cm3": 4.65, "formation_energy_eV_per_atom": -2.933, "band_gap_eV": 5.79, "least_direct_gap_eV": 5.79, "magnetic_order": "none"}, "structure": {"origin_choice": 2, "cell": {"a": 8.058}, "sites": [["Zn", "8a", 0.125, 0.125, 0.125], ["Al", "16d", 0.5, 0.5, 0.5], ["O", "32e", 0.2642, 0.2642, 0.2642]], "relaxed_in": "r²SCANh", "starting_structure": "a measured one from the Crystallography Open Database", "before_relaxation": {"space_group": "Fd-3m", "origin_choice": 2, "cell": {"a": 8.085}, "sites": [["Zn", "8a", 0.125, 0.125, 0.125], ["Al", "16d", 0.5, 0.5, 0.5], ["O", "32e", 0.2644, 0.2644, 0.2644]]}}, "measured": ["Measured at an unlisted temperature: a = 8.085 Å (Popovic et al., American Mineralogist, 2009; COD 9013642). The relaxed volume is 1.0% smaller. In the measured cell, the relaxed fractional coordinates put every atom within 0.01 Å of its measured place."], "notes_on_the_results": {"notes": ["Relaxed ZnAl₂O₄: space group Fd-3m, 14 atoms in the primitive cell, 9.34 Å³ per atom, 4.65 g/cm³", "Neighbours: Zn has 4 O at 1.94 Å [ZnO₄ tetrahedron]. Al has 6 O at 1.91 Å [AlO₆ octahedron, angles 83 to 97°]. O has 3 Al at 1.91 Å and 1 Zn at 1.94 Å. The shortest Al–Al distance is 2.85 Å, Zn–Al 3.34 Å and Zn–Zn 3.49 Å.", "Formation energy: −2.933 eV per atom, from hcp Zn (space group P6_3/mmc), fcc Al (space group Fm-3m) and O₂ molecules.", "Magnetism: no moments.", "r²SCAN had relaxed the crystal to 9.42 Å³ per atom.", "Band gap (r²SCANh): 5.79 eV, direct, at Γ. On this structure r²SCAN's gap is 4.83 eV, and direct."]}, "run_times": {"this_calculation": ["r²SCAN single point, 4 runs (14 atoms): from 2 s (3×3×3 k-mesh) to 14 s (4×4×4 k-mesh, spin-polarised) on 4 vCPUs (Intel Xeon), summing to 28 s.", "r²SCAN relaxation (14 atoms, 4×4×4 k-mesh, 4 steps): 17 s on 4 vCPUs (Intel Xeon).", "r²SCANh relaxation (14 atoms, 3×3×3 k-mesh, 4 steps): 15 s on 16 vCPUs (Intel Xeon).", "r²SCAN single point with band energies, 3 runs (14 atoms, 4×4×4 k-mesh): from 3 s (bands at 2 k-points) to 4 s (bands at 8 k-points) on 4 vCPUs, summing to 11 s.", "r²SCANh single point (14 atoms, 4×4×4 k-mesh): 15 s on 16 vCPUs (AMD EPYC).", "Together these used 12 vCPU-minutes."]}}